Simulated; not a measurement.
{"material": "amorphous SiO₂/largely crystalline HfO₂ with an oxide layer of 50% B and 50% Mo", "family": "dipole layers between amorphous silica and largely crystalline hafnia", "design": {"dopant": "Mo", "codopant": "B", "share": 50}, "added_cations_1e14_per_cm2": {"B": 3.63, "Mo": 3.63}, "method": "Learned potentials made this structure. NEP89 quenched the two films, and PET-MAD relaxed them, and then, with every mass set to 25 u, melted the middle of the stack at 5000 K, held it at 3200 K for 4.5 ps, cooled it to 1400 K in 9 ps and then to 100 K, and relaxed it. r²SCAN at 500 eV (PAW, Γ point, dipole correction) then relaxed it for up to 12 steps, towards 0.12 eV/Å. Atoms tagged 0 stayed where the potentials put them, and those tagged 2 moved as one body. The undoped stacks' and crystalline oxides' values were calculated beforehand in the DFT code, with the same PAW files. A threshold shift is the vacuum step of a blank, which is the same stack with a layer of HfO₂, less this stack's.", "check_against_measurements": "This method missed its check: for six elements, differences between mean shifts were 0.32 V off, where 0.25 was allowed and predicting no change gives 0.44. That supports a large change's direction, and not its size. The other quantities are unchecked. No measured shift was compared for B. No measured shift was compared for Mo.", "limits": "There is no silicon channel, gate metal or fixed charge, and the layer was put at the interface by hand. The potentials have no explicit long-range electrostatics. PET-MAD's energies favour large dipoles more than r²SCAN's do, so it probably exaggerates differences between layers. The slab's free faces can set its gap. The melt's height is fixed by an assumed volume for each oxide, which the added thickness mostly repeats.", "note": "This is one small glass. Its step scatters from glass to glass by 0.6 to 1.2 V, depending on the layer, so only the mean of many is a prediction. A state's shares are as the DFT code divides it among the atoms, and another division would give other shares.", "zero_of_the_shifts": "The blank only adds HfO₂ to HfO₂, which should shift nothing, yet its vacuum step lies 0.26 ± 0.05 V from that of the stack with no layer, for an unknown cause. So the zero of these shifts is unsure by about that much, and those from the blank were mostly more negative than the measured ones. This layer's mean shift is negative from the blank and positive from the stack with no layer, so the calculation doesn't show which way it moves a threshold.", "threshold_shift_of_all_cells_V": {"mean": -0.224, "standard_error": 0.072, "cells": 122, "mean_from_the_stack_with_no_layer": 0.048}, "r2SCAN": {"vacuum_step_hafnia_less_silica_eV": -0.933, "slab_gap_eV": 2.366, "highest_filled_state_shares": {"O": 0.95, "Si": 0.0, "Hf": 0.05, "Mo": 0.0, "B": 0.0}, "lowest_empty_state_shares": {"O": 0.39, "Si": 0.0, "Hf": 0.03, "Mo": 0.56, "B": 0.02}, "threshold_shift_V": 0.479, "largest_force_left_eV_per_angstrom": 0.094, "dopants": {"B": {"effective_coordination_number": 2.97, "oxygen_bond_angstrom": 1.363, "share_of_its_oxygens_on_Si": 0.27, "share_of_its_oxygens_on_Hf": 0.36}, "Mo": {"effective_coordination_number": 3.95, "oxygen_bond_angstrom": 1.789, "share_of_its_oxygens_on_Si": 0.12, "share_of_its_oxygens_on_Hf": 0.47}}, "Si_O_Si_bridges": 45, "oxygens_on_one_Si": 6, "O_O_bonds": 0}, "structure_from_the_learned_potentials": {"cell_angstrom": [10.5, 10.5, 30.0], "elements": "O O Si Si Si O O O Si O O Si O O Si O Si O Si Si O O O O O Si O Si O O O O Si O Si Si O O Si O O O O Si O O O O O O Si O O Si O O O O O O Si O Si O Si Si O O O Si Si O O O O O O O Hf O O Hf O Hf O Hf Hf O Hf O Hf Hf O O Hf O O O Hf O O O O O O Hf O O Hf O O Hf O O Hf O Hf O Hf O Hf Hf Hf O Hf O Hf O O O Hf O O O O O O O O O Hf O O Hf O Mo B O O O Mo O Mo O O O O O Mo O B O O B O O O B O O", "tags": "11100011100110011011101000011110000000100010011110101111001111101011100022111121112122111221121122212221122111211111211112212211121212112211111211111111111111111111111111", "positions_angstrom": [[3.582, 1.869, 12.498], [10.369, 1.413, 9.079], [0.957, 6.83, 11.049], [5.177, 0.056, 6.95], [10.236, 8.836, 7.336], [8.065, 0.122, 8.649], [6.206, 2.166, 12.936], [1.378, 10.489, 10.569], [6.439, 0.708, 13.619], [1.141, 4.42, 7.729], [4.697, 5.555, 5.769], [2.336, 2.79, 12.099], [7.783, 10.434, 13.176], [2.021, 5.082, 5.365], [1.091, 3.98, 6.163], [1.877, 8.087, 11.413], [3.873, 0.291, 12.351], [6.965, 6.523, 6.913], [9.462, 0.109, 9.439], [4.701, 3.946, 9.332], [1.222, 6.286, 9.573], [5.476, 10.496, 8.513], [8.005, 6.801, 9.338], [4.266, 1.364, 6.551], [8.49, 2.088, 6.92], [3.159, 6.142, 5.895], [2.283, 10.496, 5.579], [5.136, 0.987, 9.714], [10.354, 9.452, 12.623], [1.873, 2.49, 10.548], [7.012, 4.727, 13.881], [9.384, 10.019, 6.54], [2.674, 8.983, 6.093], [4.204, 9.258, 6.67], [2.622, 1.268, 6.563], [8.585, 3.684, 6.576], [8.774, 4.814, 7.757], [2.877, 6.382, 7.482], [1.414, 1.269, 9.56], [6.706, 0.15, 6.344], [2.934, 7.616, 5.211], [1.292, 8.655, 6.924], [2.885, 4.294, 12.334], [8.154, 0.487, 7.071], [1.854, 2.555, 5.984], [7.898, 8.52, 11.498], [3.259, 4.682, 9.377], [5.128, 10.318, 13.243], [5.518, 3.944, 10.771], [9.471, 7.399, 7.143], [6.492, 2.8, 11.458], [7.084, 4.106, 5.986], [8.13, 5.975, 11.945], [8.786, 9.739, 12.138], [6.472, 1.521, 10.465], [4.224, 0.136, 10.761], [10.009, 3.853, 5.73], [5.543, 4.683, 8.133], [2.526, 10.041, 12.85], [9.987, 7.356, 10.937], [8.425, 7.123, 10.868], [2.44, 5.71, 14.161], [1.325, 9.536, 11.886], [2.164, 1.002, 8.123], [8.187, 4.616, 12.781], [2.068, 5.464, 8.546], [4.814, 8.382, 17.124], [4.447, 2.346, 9.113], [9.076, 0.29, 10.966], [8.352, 6.4, 7.775], [6.032, 5.204, 6.659], [10.206, 9.215, 8.916], [9.349, 3.284, 23.144], [1.843, 10.145, 22.526], [8.729, 10.476, 18.575], [2.84, 9.922, 16.192], [7.44, 9.007, 21.044], [1.524, 3.682, 19.043], [3.286, 8.545, 22.974], [4.588, 3.189, 20.455], [6.663, 1.936, 22.541], [8.81, 8.662, 19.494], [9.928, 8.628, 24.789], [5.919, 3.702, 22.019], [1.874, 1.55, 24.45], [3.055, 1.508, 22.788], [5.941, 2.517, 16.659], [5.038, 5.691, 21.958], [7.428, 10.366, 16.816], [4.103, 3.327, 22.94], [8.66, 1.366, 22.94], [2.004, 10.065, 20.375], [2.807, 0.84, 18.501], [6.784, 4.701, 23.685], [5.967, 10.352, 21.886], [4.176, 3.037, 17.889], [9.74, 6.978, 22.903], [7.186, 7.692, 24.715], [5.911, 6.565, 23.764], [6.639, 3.118, 18.652], [9.854, 10.12, 22.649], [1.478, 3.5, 22.651], [1.955, 8.596, 24.604], [4.01, 0.305, 20.787], [8.218, 8.955, 15.589], [0.6, 6.871, 24.364], [1.697, 6.76, 22.665], [1.75, 1.577, 21.024], [6.088, 7.113, 20.74], [9.357, 1.797, 20.959], [1.866, 4.976, 24.673], [4.729, 1.498, 19.288], [7.918, 1.786, 17.104], [6.546, 0.923, 15.222], [8.165, 1.813, 19.222], [5.588, 5.573, 19.323], [8.694, 5.188, 22.905], [9.362, 3.562, 19.076], [0.444, 3.196, 20.728], [1.153, 2.554, 13.192], [0.981, 6.723, 20.706], [2.997, 5.121, 22.965], [0.486, 3.333, 24.345], [2.63, 5.319, 20.819], [8.356, 8.488, 23.31], [9.87, 1.368, 24.632], [0.199, 4.684, 17.771], [10.294, 5.102, 21.281], [7.577, 4.398, 21.07], [7.353, 10.282, 23.308], [3.715, 4.571, 19.232], [9.89, 5.159, 24.685], [5.604, 0.62, 17.662], [5.37, 8.336, 22.527], [7.411, 6.8, 22.35], [2.746, 8.299, 21.031], [3.916, 6.712, 24.026], [4.282, 10.469, 23.212], [5.137, 8.394, 19.489], [0.159, 8.682, 20.34], [7.601, 4.922, 19.019], [6.529, 0.951, 20.192], [6.966, 8.695, 17.993], [0.662, 10.218, 24.238], [7.874, 6.823, 19.737], [3.04, 7.922, 17.333], [6.808, 5.183, 15.156], [7.943, 3.467, 11.665], [2.14, 8.825, 18.512], [8.755, 5.555, 17.455], [2.853, 1.106, 16.608], [9.983, 3.442, 16.194], [8.736, 7.299, 16.205], [1.067, 5.753, 12.233], [9.517, 8.019, 17.676], [3.307, 6.357, 18.074], [4.151, 1.849, 15.651], [1.521, 5.062, 16.263], [10.38, 2.804, 14.602], [0.671, 6.266, 18.845], [2.132, 5.26, 12.923], [9.978, 6.805, 15.178], [9.426, 1.443, 14.51], [5.651, 8.504, 18.252], [1.399, 1.793, 15.906], [7.167, 6.454, 15.524], [9.525, 4.159, 13.609], [1.98, 5.968, 15.41], [6.234, 4.354, 16.055], [2.19, 7.316, 15.848]]}, "structure_after_r2SCAN": {"cell_angstrom": [10.5, 10.5, 30.0], "elements": "O O Si Si Si O O O Si O O Si O O Si O Si O Si Si O O O O O Si O Si O O O O Si O Si Si O O Si O O O O Si O O O O O O Si O O Si O O O O O O Si O Si O Si Si O O O Si Si O O O O O O O Hf O O Hf O Hf O Hf Hf O Hf O Hf Hf O O Hf O O O Hf O O O O O O Hf O O Hf O O Hf O O Hf O Hf O Hf O Hf Hf Hf O Hf O Hf O O O Hf O O O O O O O O O Hf O O Hf O Mo B O O O Mo O Mo O O O O O Mo O B O O B O O O B O O", "tags": "11100011100110011011101000011110000000100010011110101111001111101011100022111121112122111221121122212221122111211111211112212211121212112211111211111111111111111111111111", "positions_angstrom": [[3.604, 1.959, 12.42], [10.358, 1.429, 9.042], [0.963, 6.902, 11.035], [5.177, 0.056, 6.95], [10.236, 8.836, 7.336], [8.065, 0.122, 8.649], [6.208, 2.243, 12.902], [1.354, 10.525, 10.559], [6.426, 0.792, 13.591], [1.141, 4.42, 7.729], [4.697, 5.555, 5.769], [2.335, 2.862, 12.047], [7.76, 10.507, 13.144], [2.021, 5.082, 5.365], [1.091, 3.98, 6.163], [1.877, 8.151, 11.441], [3.861, 0.368, 12.332], [6.965, 6.523, 6.913], [9.471, 0.118, 9.424], [4.692, 3.952, 9.32], [1.271, 6.333, 9.577], [5.476, 10.496, 8.513], [8.004, 6.824, 9.327], [4.266, 1.364, 6.551], [8.49, 2.088, 6.92], [3.159, 6.142, 5.895], [2.283, 10.496, 5.579], [5.137, 0.998, 9.708], [10.341, 9.507, 12.633], [1.841, 2.534, 10.514], [7.091, 4.752, 13.87], [9.384, 10.019, 6.54], [2.674, 8.983, 6.093], [4.204, 9.258, 6.67], [2.622, 1.268, 6.563], [8.585, 3.684, 6.576], [8.774, 4.814, 7.757], [2.877, 6.382, 7.482], [1.397, 1.298, 9.543], [6.706, 0.15, 6.344], [2.934, 7.616, 5.211], [1.292, 8.655, 6.924], [2.85, 4.379, 12.244], [8.154, 0.487, 7.071], [1.854, 2.555, 5.984], [7.906, 8.559, 11.502], [3.25, 4.672, 9.361], [5.104, 10.411, 13.247], [5.509, 3.974, 10.75], [9.471, 7.399, 7.143], [6.499, 2.845, 11.419], [7.084, 4.106, 5.986], [8.181, 6.019, 11.918], [8.778, 9.794, 12.132], [6.474, 1.548, 10.449], [4.223, 0.152, 10.754], [10.009, 3.853, 5.73], [5.543, 4.683, 8.133], [2.502, 10.152, 12.847], [10.0, 7.436, 10.874], [8.441, 7.174, 10.846], [2.409, 5.706, 14.142], [1.313, 9.602, 11.895], [2.164, 1.002, 8.123], [8.232, 4.652, 12.734], [2.068, 5.464, 8.546], [4.764, 8.569, 17.083], [4.443, 2.352, 9.105], [9.086, 0.325, 10.95], [8.352, 6.4, 7.775], [6.032, 5.204, 6.659], [10.206, 9.215, 8.916], [9.239, 3.435, 23.079], [1.734, 10.296, 22.46], [8.658, 10.637, 18.544], [2.817, 10.076, 16.125], [7.354, 9.155, 21.002], [1.424, 3.826, 18.978], [3.176, 8.696, 22.908], [4.477, 3.367, 20.383], [6.547, 2.089, 22.476], [8.719, 8.821, 19.459], [9.818, 8.779, 24.723], [5.809, 3.854, 21.968], [1.764, 1.701, 24.385], [2.945, 1.659, 22.722], [5.884, 2.683, 16.592], [4.928, 5.842, 21.9], [7.376, 10.528, 16.78], [3.993, 3.478, 22.874], [8.551, 1.516, 22.874], [1.907, 10.205, 20.306], [2.748, 0.997, 18.423], [6.675, 4.852, 23.619], [5.858, 10.499, 21.83], [4.08, 3.182, 17.808], [9.63, 7.129, 22.838], [7.077, 7.842, 24.65], [5.801, 6.716, 23.698], [6.534, 3.266, 18.603], [9.744, 10.27, 22.583], [1.369, 3.651, 22.585], [1.845, 8.747, 24.538], [3.905, 0.499, 20.739], [8.186, 9.111, 15.569], [0.491, 7.022, 24.298], [1.588, 6.911, 22.6], [1.63, 1.724, 20.946], [5.985, 7.253, 20.679], [9.248, 1.959, 20.909], [1.757, 5.126, 24.608], [4.653, 1.673, 19.237], [7.852, 1.957, 17.061], [6.527, 1.056, 15.182], [8.069, 1.972, 19.177], [5.482, 5.733, 19.256], [8.584, 5.339, 22.84], [9.267, 3.722, 19.025], [0.341, 3.35, 20.669], [1.187, 2.604, 13.17], [0.9, 6.871, 20.633], [2.888, 5.272, 22.899], [0.376, 3.484, 24.279], [2.531, 5.468, 20.748], [8.247, 8.639, 23.245], [9.76, 1.519, 24.567], [0.122, 4.833, 17.706], [10.195, 5.259, 21.221], [7.463, 4.546, 20.998], [7.244, 10.432, 23.243], [3.597, 4.726, 19.147], [9.78, 5.31, 24.62], [5.538, 0.79, 17.604], [5.261, 8.487, 22.461], [7.299, 6.953, 22.283], [2.658, 8.455, 20.959], [3.806, 6.862, 23.96], [4.172, 10.62, 23.146], [5.057, 8.58, 19.452], [0.076, 8.833, 20.279], [7.502, 5.08, 18.952], [6.437, 1.099, 20.136], [6.901, 8.868, 17.971], [0.552, 10.369, 24.173], [7.776, 6.97, 19.672], [2.987, 8.104, 17.265], [6.832, 5.301, 15.097], [7.949, 3.514, 11.612], [2.046, 9.004, 18.42], [8.685, 5.707, 17.395], [2.838, 1.263, 16.549], [9.948, 3.593, 16.097], [8.707, 7.45, 16.168], [1.025, 5.834, 12.227], [9.448, 8.154, 17.663], [3.241, 6.562, 18.052], [4.118, 2.005, 15.564], [1.541, 5.207, 16.292], [10.396, 2.865, 14.556], [0.59, 6.41, 18.778], [2.099, 5.318, 12.886], [9.995, 6.966, 15.195], [9.415, 1.522, 14.458], [5.581, 8.689, 18.218], [1.362, 1.936, 15.867], [7.19, 6.588, 15.399], [9.594, 4.202, 13.501], [1.999, 6.064, 15.385], [6.199, 4.532, 16.017], [2.249, 7.424, 15.741]]}, "run_times": ["melt and quench of 2 cells with the learned potential PET-MAD, 64 runs (170 atoms): 2,168 to 5,358 s each on 4 vCPUs (AMD EPYC, Intel Xeon).", "r²SCAN relaxation, 128 runs (170 atoms): 112 to 1,341 s each on 16 vCPUs (AMD EPYC, Intel Xeon).", "HSE06 single point, 4 runs (170 atoms): 652 to 922 s each on 16 vCPUs (AMD EPYC, Intel Xeon)."]}